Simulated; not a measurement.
{"formula": "Pd14AlSn", "space_group": "P4/mmm", "property": "magnetic ground state among collinear orders", "method": {"name": "r²SCAN", "program": "dft", "known_error": "On metals with no moment on V to Ni or in an f shell in our tests, it told rightly whether a magnet has a net moment or is an antiferromagnet in 4 of 7, gave moments to 7 of 18 that have no magnetic order, and made weak magnets' moments several times too large. Its competing phases and elements may have used any of our builds. Put on one zero, their energies agreed within 0.13 meV per atom in nine of ten, but about one magnetic run in fifty ended in another state."}, "notes": ["The values leave out spin–orbit coupling."], "structure": {"cell": {"a": 5.618, "c": 7.645}, "sites": [["Pd", "1a", 0, 0, 0], ["Pd", "1c", 0.5, 0.5, 0], ["Pd", "2e", 0, 0.5, 0.5], ["Pd", "2f", 0, 0.5, 0], ["Pd", "8r", 0.2466, 0.2466, 0.2543], ["Al", "1b", 0, 0, 0.5], ["Sn", "1d", 0.5, 0.5, 0.5]], "relaxed_in": "r²SCAN", "starting_structure": "a calculated one from the Alexandria database"}, "values": {"magnetic_order": "none", "kind_of_order_is_decided_in_this_method": true, "net_moment_μB_per_formula_unit": 0.0}, "ground_state": {"method": "r²SCAN", "program": "dft", "energy_above_hull_meV_per_atom": 20}, "notes_on_the_results": {"notes": ["No lower state came from starting with parallel or opposed spins."]}}